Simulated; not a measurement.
{"material": "amorphous Si₀.₉Hf₀.₁O₁.₄₅N₀.₃₆ on 4H-SiC", "family": "amorphous insulators on GaN and silicon carbide", "design": {"channel": "4H-SiC", "host": "Si", "guest": "Hf", "share": 0.1, "nitrogen": 0.2}, "what": "one periodic stack of amorphous Si₀.₉Hf₀.₁O₁.₄₅N₀.₃₆ and 4H-SiC(0001), with two interfaces", "formula": "Hf4C120H24N16O66Si155", "method": "Quenched from the melt with the learned potential PET-MAD, and partly relaxed in r²SCAN with the channel's inner planes held. The barriers use this stack's line-up, HSE06 edges for the channel, and dielectric-dependent PBE0 edges for the vibrating glass. The channel is two mirrored halves, whose backs are capped with hydrogen and face each other across a gap.", "check_against_measurements": {"summary": "Barriers for holes were compared with 18 photoemission values from three groups, mostly of simple oxides on GaN. A change of insulator within one group's values was 0.63 eV off, against 1.03 eV for predicting no change, but among the metal oxides alone it was hardly better than predicting no change. Barriers for electrons failed the same check (1.6 eV off, no better than no change), and oxynitrides, the interface's own dipole and the other properties are unchecked.", "properties": {"barrier for holes": {"bar": "missed, with an error in a change of 0.63 eV, where 0.5 was allowed and predicting no change gives 1.03", "least_change_taken_as_resolved": "0.65 eV"}}, "failed": {"barrier for electrons": "an error in a change of 1.63 eV, against a bar of 0.50 and 1.60 for predicting no change"}}, "known_limit": "Against 12 measured cases on GaN and SiC, ten of this method's conduction edges were within about 0.8 eV, as often high as low. MgO's was about 3 eV too low, and that of an oxide of Al and Ti 1.5 eV too high. So a change in the barrier for electrons between insulators was no better than predicting none.", "caveats": ["By our own rule, a cell is partly crystallised if its cations' strongest Bragg peak is over half a perfect crystal's. Glassy ones have 0.15 to 0.4 of it, and some lie between.", "The hybrid's gaps of these glasses can miss those of real films by about 2 eV either way. Silica's is 9.9 eV against a measured 8.9 (Afanas'ev and Stesmans, 2000), and MgO's barriers on GaN are 2.3 eV for holes and 0.1 for electrons, against a measured 1.2 and 2.8 (Supardan and colleagues, 2019)."], "against_photoemission": "This very pair wasn't compared. In the check's SiO₂ on 4H-SiC, the insulator's conduction edge over the channel's valence edge is 0.13 eV above one group's measured value, and the barrier for holes is 0.88 eV above one group's measured value. Nitrogen moves the valence edge, and this design may miss by another amount.", "quench_ps": 13.8, "partly_crystallised": false, "strongest_bragg_peak_of_the_cations": 0.324, "barriers_ev": {"electrons": 2.395, "holes": 2.056}, "r2scan_gap_at_one_k_point_ev": 1.498, "largest_force_left_ev_angstrom": 0.059, "structure_from_learned_potential": {"lattice_angstrom": [[9.228, 5.328, 0.0], [-9.228, 5.328, 0.0], [0.0, 0.0, 45.392]], "sites_fractional": [["Si", 0.9919, 0.4988, 0.6027], ["Si", 0.164, 0.8337, 0.6024], ["Si", 0.0004, 0.0009, 0.6049], ["Si", 0.167, 0.3399, 0.6071], ["Si", 0.3299, 0.6672, 0.6027], ["Si", 0.3392, 0.177, 0.6048], ["Si", 0.5021, 0.504, 0.6027], ["Si", 0.662, 0.8325, 0.6037], ["Si", 0.4942, 0.9989, 0.6041], ["Si", 0.6616, 0.3364, 0.6019], ["Si", 0.8314, 0.672, 0.6046], ["Si", 0.8307, 0.1721, 0.6046], ["C", 0.1624, 0.6659, 0.5894], ["C", 0.3312, 0.0038, 0.5904], ["C", 0.1664, 0.1706, 0.5919], ["C", 0.3324, 0.5023, 0.5906], ["C", 0.4975, 0.8351, 0.5897], ["C", 0.4984, 0.337, 0.5883], ["C", 0.6664, 0.6709, 0.5887], ["C", 0.8323, 0.0028, 0.5924], ["C", 0.6621, 0.166, 0.5902], ["C", 0.8296, 0.5039, 0.589], ["C", 0.9996, 0.8359, 0.5901], ["C", 0.9992, 0.3346, 0.5903], ["Si", 0.1656, 0.6661, 0.5479], ["Si", 0.3331, 0.0012, 0.5484], ["Si", 0.1667, 0.1676, 0.5493], ["Si", 0.3328, 0.5, 0.5486], ["Si", 0.4998, 0.8335, 0.5481], ["Si", 0.4997, 0.3339, 0.5476], ["Si", 0.6666, 0.6671, 0.548], ["Si", 0.8334, 0.0007, 0.5491], ["Si", 0.6657, 0.1661, 0.5484], ["Si", 0.8325, 0.501, 0.548], ["Si", 0.9999, 0.8338, 0.5483], ["Si", 0.0002, 0.3332, 0.5487], ["C", 0.1667, 0.5, 0.5345], ["C", 0.3333, 0.8333, 0.5345], ["C", 0.1667, 1.0, 0.5345], ["C", 0.3333, 0.3333, 0.5345], ["C", 0.5, 0.6667, 0.5345], ["C", 0.5, 0.1667, 0.5345], ["C", 0.6667, 0.5, 0.5345], ["C", 0.8333, 0.8333, 0.5345], ["C", 0.6667, 1.0, 0.5345], ["C", 0.8333, 0.3333, 0.5345], ["C", 0.0, 0.6667, 0.5345], ["C", 0.0, 0.1667, 0.5345], ["Si", 0.1667, 0.5, 0.4928], ["Si", 0.3333, 0.8333, 0.4928], ["Si", 0.1667, 1.0, 0.4928], ["Si", 0.3333, 0.3333, 0.4928], ["Si", 0.5, 0.6667, 0.4928], ["Si", 0.5, 0.1667, 0.4928], ["Si", 0.6667, 0.5, 0.4928], ["Si", 0.8333, 0.8333, 0.4928], ["Si", 0.6667, 1.0, 0.4928], ["Si", 0.8333, 0.3333, 0.4928], ["Si", 0.0, 0.6667, 0.4928], ["Si", 0.0, 0.1667, 0.4928], ["C", 0.1667, 0.6667, 0.4789], ["C", 0.3333, 0.0, 0.4789], ["C", 0.1667, 0.1667, 0.4789], ["C", 0.3333, 0.5, 0.4789], ["C", 0.5, 0.8333, 0.4789], ["C", 0.5, 0.3333, 0.4789], ["C", 0.6667, 0.6667, 0.4789], ["C", 0.8333, 0.0, 0.4789], ["C", 0.6667, 0.1667, 0.4789], ["C", 0.8333, 0.5, 0.4789], ["C", 0.0, 0.8333, 0.4789], ["C", 0.0, 0.3333, 0.4789], ["Si", 0.1667, 0.6667, 0.4373], ["Si", 0.3333, 0.0, 0.4373], ["Si", 0.1667, 0.1667, 0.4373], ["Si", 0.3333, 0.5, 0.4373], ["Si", 0.5, 0.8333, 0.4373], ["Si", 0.5, 0.3333, 0.4373], ["Si", 0.6667, 0.6667, 0.4373], ["Si", 0.8333, 0.0, 0.4373], ["Si", 0.6667, 0.1667, 0.4373], ["Si", 0.8333, 0.5, 0.4373], ["Si", 0.0, 0.8333, 0.4373], ["Si", 0.0, 0.3333, 0.4373], ["C", 1.0, 0.5, 0.4236], ["C", 0.1667, 0.8333, 0.4236], ["C", 0.0, 0.0, 0.4236], ["C", 0.1667, 0.3333, 0.4236], ["C", 0.3333, 0.6667, 0.4236], ["C", 0.3333, 0.1667, 0.4236], ["C", 0.5, 0.5, 0.4236], ["C", 0.6667, 0.8333, 0.4236], ["C", 0.5, 1.0, 0.4236], ["C", 0.6667, 0.3333, 0.4236], ["C", 0.8333, 0.6667, 0.4236], ["C", 0.8333, 0.1667, 0.4236], ["Si", 1.0, 0.5, 0.3819], ["Si", 0.1667, 0.8333, 0.3819], ["Si", 0.0, 0.0, 0.3819], ["Si", 0.1667, 0.3333, 0.3819], ["Si", 0.3333, 0.6667, 0.3819], ["Si", 0.3333, 0.1667, 0.3819], ["Si", 0.5, 0.5, 0.3819], ["Si", 0.6667, 0.8333, 0.3819], ["Si", 0.5, 1.0, 0.3819], ["Si", 0.6667, 0.3333, 0.3819], ["Si", 0.8333, 0.6667, 0.3819], ["Si", 0.8333, 0.1667, 0.3819], ["C", 0.1667, 0.6667, 0.368], ["C", 0.3333, 0.0, 0.368], ["C", 0.1667, 0.1667, 0.368], ["C", 0.3333, 0.5, 0.368], ["C", 0.5, 0.8333, 0.368], ["C", 0.5, 0.3333, 0.368], ["C", 0.6667, 0.6667, 0.368], ["C", 0.8333, 0.0, 0.368], ["C", 0.6667, 0.1667, 0.368], ["C", 0.8333, 0.5, 0.368], ["C", 0.0, 0.8333, 0.368], ["C", 0.0, 0.3333, 0.368], ["H", 0.1667, 0.6667, 0.3444], ["H", 0.3333, 0.0, 0.3444], ["H", 0.1667, 0.1667, 0.3444], ["H", 0.3333, 0.5, 0.3444], ["H", 0.5, 0.8333, 0.3444], ["H", 0.5, 0.3333, 0.3444], ["H", 0.6667, 0.6667, 0.3444], ["H", 0.8333, 0.0, 0.3444], ["H", 0.6667, 0.1667, 0.3444], ["H", 0.8333, 0.5, 0.3444], ["H", 0.0, 0.8333, 0.3444], ["H", 0.0, 0.3333, 0.3444], ["Si", 0.9998, 0.5026, 0.008], ["Si", 0.1679, 0.837, 0.0011], ["Si", 0.0042, 0.0066, 0.9994], ["Si", 0.1746, 0.3446, 0.9984], ["Si", 0.3369, 0.6749, 0.9988], ["Si", 0.3321, 0.1672, 0.9999], ["Si", 0.5073, 0.5021, 0.9991], ["Si", 0.6688, 0.8356, 1.0], ["Si", 0.5026, 0.0049, 0.9997], ["Si", 0.6698, 0.3365, 0.0001], ["Si", 0.8308, 0.6652, 0.9986], ["Si", 0.8343, 0.1687, 0.0001], ["C", 0.1685, 0.669, 0.0143], ["C", 0.335, 0.0022, 0.0141], ["C", 0.1688, 0.1742, 0.0136], ["C", 0.3402, 0.5082, 0.0122], ["C", 0.5017, 0.8372, 0.0137], ["C", 0.5008, 0.333, 0.0137], ["C", 0.6689, 0.6699, 0.0139], ["C", 0.8364, 0.0032, 0.0136], ["C", 0.6694, 0.1704, 0.0139], ["C", 0.8344, 0.5029, 0.0152], ["C", 0.9994, 0.8353, 0.0126], ["C", 0.003, 0.3359, 0.0131], ["Si", 0.1676, 0.6675, 0.0564], ["Si", 0.334, 0.001, 0.0555], ["Si", 0.1673, 0.1684, 0.0552], ["Si", 0.3354, 0.5017, 0.0547], ["Si", 0.5004, 0.8336, 0.0552], ["Si", 0.4997, 0.3328, 0.0552], ["Si", 0.667, 0.6674, 0.0552], ["Si", 0.8337, 0.0, 0.0553], ["Si", 0.6665, 0.1668, 0.0554], ["Si", 0.8329, 0.5006, 0.0566], ["Si", 0.9992, 0.8339, 0.0549], ["Si", 0.0004, 0.3327, 0.056], ["C", 0.1667, 0.5, 0.0692], ["C", 0.3333, 0.8333, 0.0692], ["C", 0.1667, 1.0, 0.0692], ["C", 0.3333, 0.3333, 0.0692], ["C", 0.5, 0.6667, 0.0692], ["C", 0.5, 0.1667, 0.0692], ["C", 0.6667, 0.5, 0.0692], ["C", 0.8333, 0.8333, 0.0692], ["C", 0.6667, 1.0, 0.0692], ["C", 0.8333, 0.3333, 0.0692], ["C", 0.0, 0.6667, 0.0692], ["C", 0.0, 0.1667, 0.0692], ["Si", 0.1667, 0.5, 0.1109], ["Si", 0.3333, 0.8333, 0.1109], ["Si", 0.1667, 1.0, 0.1109], ["Si", 0.3333, 0.3333, 0.1109], ["Si", 0.5, 0.6667, 0.1109], ["Si", 0.5, 0.1667, 0.1109], ["Si", 0.6667, 0.5, 0.1109], ["Si", 0.8333, 0.8333, 0.1109], ["Si", 0.6667, 1.0, 0.1109], ["Si", 0.8333, 0.3333, 0.1109], ["Si", 0.0, 0.6667, 0.1109], ["Si", 0.0, 0.1667, 0.1109], ["C", 0.1667, 0.6667, 0.1248], ["C", 0.3333, 0.0, 0.1248], ["C", 0.1667, 0.1667, 0.1248], ["C", 0.3333, 0.5, 0.1248], ["C", 0.5, 0.8333, 0.1248], ["C", 0.5, 0.3333, 0.1248], ["C", 0.6667, 0.6667, 0.1248], ["C", 0.8333, 0.0, 0.1248], ["C", 0.6667, 0.1667, 0.1248], ["C", 0.8333, 0.5, 0.1248], ["C", 0.0, 0.8333, 0.1248], ["C", 0.0, 0.3333, 0.1248], ["Si", 0.1667, 0.6667, 0.1664], ["Si", 0.3333, 0.0, 0.1664], ["Si", 0.1667, 0.1667, 0.1664], ["Si", 0.3333, 0.5, 0.1664], ["Si", 0.5, 0.8333, 0.1664], ["Si", 0.5, 0.3333, 0.1664], ["Si", 0.6667, 0.6667, 0.1664], ["Si", 0.8333, 0.0, 0.1664], ["Si", 0.6667, 0.1667, 0.1664], ["Si", 0.8333, 0.5, 0.1664], ["Si", 0.0, 0.8333, 0.1664], ["Si", 0.0, 0.3333, 0.1664], ["C", 1.0, 0.5, 0.1802], ["C", 0.1667, 0.8333, 0.1802], ["C", 0.0, 0.0, 0.1802], ["C", 0.1667, 0.3333, 0.1802], ["C", 0.3333, 0.6667, 0.1802], ["C", 0.3333, 0.1667, 0.1802], ["C", 0.5, 0.5, 0.1802], ["C", 0.6667, 0.8333, 0.1802], ["C", 0.5, 1.0, 0.1802], ["C", 0.6667, 0.3333, 0.1802], ["C", 0.8333, 0.6667, 0.1802], ["C", 0.8333, 0.1667, 0.1802], ["Si", 1.0, 0.5, 0.2219], ["Si", 0.1667, 0.8333, 0.2219], ["Si", 0.0, 0.0, 0.2219], ["Si", 0.1667, 0.3333, 0.2219], ["Si", 0.3333, 0.6667, 0.2219], ["Si", 0.3333, 0.1667, 0.2219], ["Si", 0.5, 0.5, 0.2219], ["Si", 0.6667, 0.8333, 0.2219], ["Si", 0.5, 1.0, 0.2219], ["Si", 0.6667, 0.3333, 0.2219], ["Si", 0.8333, 0.6667, 0.2219], ["Si", 0.8333, 0.1667, 0.2219], ["C", 0.1667, 0.6667, 0.2358], ["C", 0.3333, 0.0, 0.2358], ["C", 0.1667, 0.1667, 0.2358], ["C", 0.3333, 0.5, 0.2358], ["C", 0.5, 0.8333, 0.2358], ["C", 0.5, 0.3333, 0.2358], ["C", 0.6667, 0.6667, 0.2358], ["C", 0.8333, 0.0, 0.2358], ["C", 0.6667, 0.1667, 0.2358], ["C", 0.8333, 0.5, 0.2358], ["C", 0.0, 0.8333, 0.2358], ["C", 0.0, 0.3333, 0.2358], ["H", 0.1667, 0.6667, 0.2593], ["H", 0.3333, 0.0, 0.2593], ["H", 0.1667, 0.1667, 0.2593], ["H", 0.3333, 0.5, 0.2593], ["H", 0.5, 0.8333, 0.2593], ["H", 0.5, 0.3333, 0.2593], ["H", 0.6667, 0.6667, 0.2593], ["H", 0.8333, 0.0, 0.2593], ["H", 0.6667, 0.1667, 0.2593], ["H", 0.8333, 0.5, 0.2593], ["H", 0.0, 0.8333, 0.2593], ["H", 0.0, 0.3333, 0.2593], ["O", 0.3754, 0.5735, 0.8573], ["Si", 0.232, 0.7518, 0.9431], ["O", 0.3237, 0.2935, 0.7481], ["O", 0.3087, 0.8083, 0.6895], ["N", 0.3678, 0.2116, 0.6424], ["O", 0.9457, 0.1839, 0.8113], ["O", 0.9015, 0.6792, 0.8701], ["O", 0.6707, 0.8488, 0.964], ["O", 0.6268, 0.2898, 0.8682], ["O", 0.2737, 0.6632, 0.8194], ["O", 0.8502, 0.4393, 0.8344], ["N", 0.3768, 0.521, 0.9154], ["Si", 0.7932, 0.3463, 0.8643], ["Si", 0.6556, 0.4793, 0.9453], ["Si", 0.2604, 0.9546, 0.8973], ["N", 0.1254, 0.6088, 0.8708], ["O", 0.1905, 0.2211, 0.9218], ["O", 0.448, 0.3795, 0.8725], ["Hf", 0.1818, 0.1548, 0.6647], ["Si", 0.6578, 0.7764, 0.8385], ["O", 0.5431, 0.8298, 0.832], ["Si", 0.4019, 0.0209, 0.7691], ["N", 0.6587, 0.3352, 0.64], ["Si", 0.6127, 0.1092, 0.7213], ["O", 0.5147, 0.0097, 0.9638], ["O", 0.0842, 0.6146, 0.9306], ["Si", 0.0595, 0.7177, 0.8565], ["Si", 0.0884, 0.485, 0.7534], ["Hf", 0.9771, 0.8217, 0.6762], ["N", 0.087, 0.3254, 0.7537], ["Si", 0.9523, 0.5026, 0.7009], ["O", 0.6342, 0.6675, 0.869], ["Si", 0.8003, 0.6004, 0.755], ["O", 0.8237, 0.5225, 0.783], ["O", 0.1778, 0.8797, 0.8667], ["O", 0.5647, 0.1218, 0.7547], ["O", 0.4855, 0.7233, 0.7791], ["O", 0.806, 0.629, 0.9642], ["O", 0.319, 0.6812, 0.639], ["Si", 0.811, 0.3382, 0.652], ["O", 0.768, 0.881, 0.7578], ["N", 0.1913, 0.9887, 0.6877], ["N", 0.918, 0.9162, 0.7091], ["N", 0.6618, 0.684, 0.6904], ["Hf", 0.6766, 0.0083, 0.9421], ["O", 0.1167, 0.3871, 0.843], ["O", 0.079, 0.4737, 0.6884], ["O", 0.5322, 0.3917, 0.6918], ["N", 0.8272, 0.6951, 0.6418], ["O", 0.0032, 0.1328, 0.8707], ["Si", 0.5034, 0.2825, 0.89], ["Si", 0.9742, 0.2266, 0.8462], ["O", 0.8314, 0.165, 0.9642], ["Si", 0.4422, 0.5206, 0.8834], ["O", 0.1758, 0.831, 0.9656], ["O", 0.3419, 0.113, 0.7867], ["Si", 0.2234, 0.5603, 0.8485], ["Si", 0.1594, 0.2412, 0.7341], ["O", 0.2963, 0.9345, 0.7411], ["O", 0.6469, 0.8087, 0.6399], ["O", 0.0127, 0.9966, 0.6418], ["Si", 0.1867, 0.4169, 0.6782], ["Si", 0.3102, 0.9665, 0.7056], ["O", 0.2113, 0.2794, 0.8002], ["Si", 0.6633, 0.6721, 0.6535], ["O", 0.5277, 0.4941, 0.964], ["Si", 0.6359, 0.7236, 0.7739], ["N", 0.6324, 0.595, 0.7512], ["Si", 0.6265, 0.5416, 0.7122], ["Si", 0.9472, 0.9181, 0.7454], ["O", 0.688, 0.3607, 0.9651], ["Si", 0.8536, 0.9915, 0.8818], ["Si", 0.789, 0.7008, 0.8902], ["O", 0.7991, 0.9192, 0.8492], ["O", 0.4089, 0.9142, 0.793], ["Si", 0.9433, 0.5311, 0.8065], ["O", 0.3082, 0.1475, 0.9643], ["O", 0.9584, 0.4775, 0.6381], ["O", 0.3391, 0.5633, 0.6902], ["O", 0.6866, 0.7138, 0.808], ["N", 0.5271, 0.5095, 0.6402], ["O", 0.181, 0.373, 0.9633], ["N", 0.1659, 0.2719, 0.6985], ["Si", 0.2225, 0.3858, 0.9275], ["O", 0.7417, 0.0179, 0.901], ["O", 0.3182, 0.8579, 0.9154], ["Si", 0.3433, 0.6856, 0.7117], ["O", 0.389, 0.1112, 0.8895], ["O", 0.5007, 0.8006, 0.7223], ["O", 0.8182, 0.1952, 0.6405], ["O", 0.0861, 0.3872, 0.9103], ["O", 0.0016, 0.6668, 0.6924], ["O", 0.8291, 0.2186, 0.8585], ["Si", 0.0436, 0.5076, 0.9024], ["Si", 0.2481, 0.1862, 0.7765], ["N", 0.0908, 0.0767, 0.7557], ["O", 0.0382, 0.6949, 0.821], ["O", 0.8091, 0.3655, 0.6867], ["O", 0.1489, 0.9651, 0.9196], ["O", 0.0223, 0.0215, 0.9634], ["N", 0.0484, 0.4676, 0.7905], ["O", 0.8681, 0.8684, 0.9001], ["O", 0.2348, 0.6245, 0.7396], ["O", 0.4613, 0.9657, 0.6404], ["O", 0.9361, 0.7681, 0.7574], ["Hf", 0.7135, 0.8918, 0.712], ["O", 0.3236, 0.6967, 0.963], ["Si", 0.3171, 0.8212, 0.6521], ["Si", 0.0753, 0.3128, 0.7917], ["Si", 0.4255, 0.7825, 0.8055], ["O", 0.7128, 0.587, 0.9152], ["O", 0.9572, 0.4843, 0.7362], ["O", 0.1727, 0.8225, 0.6393], ["O", 0.8721, 0.4273, 0.895], ["Si", 0.1675, 0.0892, 0.9424], ["N", 0.7452, 0.0909, 0.711], ["Si", 0.5229, 0.3588, 0.6557], ["N", 0.1726, 0.3437, 0.6444], ["O", 0.4812, 0.0879, 0.7002], ["O", 0.5501, 0.3362, 0.9228], ["O", 0.7672, 0.5239, 0.7223]]}, "structure_after_r2scan": {"lattice_angstrom": [[9.228, 5.328, 0.0], [-9.228, 5.328, 0.0], [0.0, 0.0, 45.392]], "sites_fractional": [["Si", 0.9912, 0.4951, 0.6027], ["Si", 0.1634, 0.83, 0.6023], ["Si", 0.0003, 0.9974, 0.6048], ["Si", 0.1655, 0.3356, 0.6071], ["Si", 0.3294, 0.6641, 0.6026], ["Si", 0.339, 0.1732, 0.6045], ["Si", 0.5015, 0.5005, 0.6027], ["Si", 0.6614, 0.8288, 0.6039], ["Si", 0.4934, 0.9952, 0.604], ["Si", 0.6617, 0.3331, 0.6018], ["Si", 0.8313, 0.6688, 0.6044], ["Si", 0.8298, 0.1681, 0.6044], ["C", 0.1616, 0.6625, 0.5895], ["C", 0.3306, 0.0004, 0.5903], ["C", 0.166, 0.1674, 0.5918], ["C", 0.3318, 0.4992, 0.5908], ["C", 0.4975, 0.8321, 0.5898], ["C", 0.4985, 0.3341, 0.5881], ["C", 0.6659, 0.6679, 0.5887], ["C", 0.8317, 0.9994, 0.5924], ["C", 0.6613, 0.1627, 0.59], ["C", 0.8296, 0.5013, 0.589], ["C", 0.9994, 0.8329, 0.59], ["C", 0.9986, 0.3316, 0.5902], ["Si", 0.1652, 0.6652, 0.548], ["Si", 0.333, 0.0006, 0.5485], ["Si", 0.1666, 0.167, 0.5493], ["Si", 0.3327, 0.4995, 0.5487], ["Si", 0.4999, 0.833, 0.5483], ["Si", 0.4997, 0.3334, 0.5476], ["Si", 0.6665, 0.6666, 0.548], ["Si", 0.8333, 0.0001, 0.5491], ["Si", 0.6653, 0.1653, 0.5484], ["Si", 0.8325, 0.5007, 0.548], ["Si", 0.9999, 0.8331, 0.5483], ["Si", 0.0002, 0.3327, 0.5487], ["C", 0.1667, 0.5, 0.5345], ["C", 0.3333, 0.8333, 0.5345], ["C", 0.1667, 1.0, 0.5345], ["C", 0.3333, 0.3333, 0.5345], ["C", 0.5, 0.6667, 0.5345], ["C", 0.5, 0.1667, 0.5345], ["C", 0.6667, 0.5, 0.5345], ["C", 0.8333, 0.8333, 0.5345], ["C", 0.6667, 1.0, 0.5345], ["C", 0.8333, 0.3333, 0.5345], ["C", 0.0, 0.6667, 0.5345], ["C", 0.0, 0.1667, 0.5345], ["Si", 0.1667, 0.5, 0.4928], ["Si", 0.3333, 0.8333, 0.4928], ["Si", 0.1667, 1.0, 0.4928], ["Si", 0.3333, 0.3333, 0.4928], ["Si", 0.5, 0.6667, 0.4928], ["Si", 0.5, 0.1667, 0.4928], ["Si", 0.6667, 0.5, 0.4928], ["Si", 0.8333, 0.8333, 0.4928], ["Si", 0.6667, 1.0, 0.4928], ["Si", 0.8333, 0.3333, 0.4928], ["Si", 0.0, 0.6667, 0.4928], ["Si", 0.0, 0.1667, 0.4928], ["C", 0.1667, 0.6667, 0.4789], ["C", 0.3333, 0.0, 0.4789], ["C", 0.1667, 0.1667, 0.4789], ["C", 0.3333, 0.5, 0.4789], ["C", 0.5, 0.8333, 0.4789], ["C", 0.5, 0.3333, 0.4789], ["C", 0.6667, 0.6667, 0.4789], ["C", 0.8333, 0.0, 0.4789], ["C", 0.6667, 0.1667, 0.4789], ["C", 0.8333, 0.5, 0.4789], ["C", 0.0, 0.8333, 0.4789], ["C", 0.0, 0.3333, 0.4789], ["Si", 0.1667, 0.6667, 0.4373], ["Si", 0.3333, 0.0, 0.4373], ["Si", 0.1667, 0.1667, 0.4373], ["Si", 0.3333, 0.5, 0.4373], ["Si", 0.5, 0.8333, 0.4373], ["Si", 0.5, 0.3333, 0.4373], ["Si", 0.6667, 0.6667, 0.4373], ["Si", 0.8333, 0.0, 0.4373], ["Si", 0.6667, 0.1667, 0.4373], ["Si", 0.8333, 0.5, 0.4373], ["Si", 0.0, 0.8333, 0.4373], ["Si", 0.0, 0.3333, 0.4373], ["C", 1.0, 0.5, 0.4236], ["C", 0.1667, 0.8333, 0.4236], ["C", 0.0, 0.0, 0.4236], ["C", 0.1667, 0.3333, 0.4236], ["C", 0.3333, 0.6667, 0.4236], ["C", 0.3333, 0.1667, 0.4236], ["C", 0.5, 0.5, 0.4236], ["C", 0.6667, 0.8333, 0.4236], ["C", 0.5, 1.0, 0.4236], ["C", 0.6667, 0.3333, 0.4236], ["C", 0.8333, 0.6667, 0.4236], ["C", 0.8333, 0.1667, 0.4236], ["Si", 1.0, 0.5, 0.3819], ["Si", 0.1667, 0.8333, 0.3819], ["Si", 0.0, 0.0, 0.3819], ["Si", 0.1667, 0.3333, 0.3819], ["Si", 0.3333, 0.6667, 0.3819], ["Si", 0.3333, 0.1667, 0.3819], ["Si", 0.5, 0.5, 0.3819], ["Si", 0.6667, 0.8333, 0.3819], ["Si", 0.5, 1.0, 0.3819], ["Si", 0.6667, 0.3333, 0.3819], ["Si", 0.8333, 0.6667, 0.3819], ["Si", 0.8333, 0.1667, 0.3819], ["C", 0.1667, 0.6667, 0.368], ["C", 0.3333, 0.0, 0.368], ["C", 0.1667, 0.1667, 0.368], ["C", 0.3333, 0.5, 0.368], ["C", 0.5, 0.8333, 0.368], ["C", 0.5, 0.3333, 0.368], ["C", 0.6667, 0.6667, 0.368], ["C", 0.8333, 0.0, 0.368], ["C", 0.6667, 0.1667, 0.368], ["C", 0.8333, 0.5, 0.368], ["C", 0.0, 0.8333, 0.368], ["C", 0.0, 0.3333, 0.368], ["H", 0.1667, 0.6667, 0.3444], ["H", 0.3333, 0.0, 0.3444], ["H", 0.1667, 0.1667, 0.3444], ["H", 0.3333, 0.5, 0.3444], ["H", 0.5, 0.8333, 0.3444], ["H", 0.5, 0.3333, 0.3444], ["H", 0.6667, 0.6667, 0.3444], ["H", 0.8333, 0.0, 0.3444], ["H", 0.6667, 0.1667, 0.3444], ["H", 0.8333, 0.5, 0.3444], ["H", 0.0, 0.8333, 0.3444], ["H", 0.0, 0.3333, 0.3444], ["Si", 0.9997, 0.5, 0.0076], ["Si", 0.1675, 0.833, 0.001], ["Si", 0.0043, 0.0034, 0.9992], ["Si", 0.1751, 0.3404, 0.9983], ["Si", 0.3363, 0.6704, 0.9991], ["Si", 0.3317, 0.1632, 1.0], ["Si", 0.507, 0.4984, 0.9989], ["Si", 0.6686, 0.8325, 0.0001], ["Si", 0.5025, 0.0013, 0.9996], ["Si", 0.67, 0.3331, 0.0004], ["Si", 0.8306, 0.6623, 0.9985], ["Si", 0.8339, 0.1653, 0.9999], ["C", 0.1684, 0.6661, 0.0145], ["C", 0.3348, 0.9989, 0.014], ["C", 0.1686, 0.1709, 0.0136], ["C", 0.3399, 0.5046, 0.0123], ["C", 0.5014, 0.8339, 0.0137], ["C", 0.5003, 0.3297, 0.0137], ["C", 0.6685, 0.667, 0.0138], ["C", 0.8367, 0.0004, 0.0135], ["C", 0.6692, 0.1672, 0.0139], ["C", 0.8347, 0.5004, 0.0153], ["C", 0.9995, 0.8326, 0.0124], ["C", 0.0032, 0.3334, 0.0127], ["Si", 0.1673, 0.6669, 0.0564], ["Si", 0.334, 0.0003, 0.0554], ["Si", 0.1673, 0.1679, 0.055], ["Si", 0.3356, 0.5011, 0.0546], ["Si", 0.5002, 0.833, 0.0551], ["Si", 0.4994, 0.3319, 0.0551], ["Si", 0.6669, 0.667, 0.0551], ["Si", 0.8337, 0.9996, 0.0551], ["Si", 0.6663, 0.1662, 0.0553], ["Si", 0.8331, 0.5003, 0.0565], ["Si", 0.9991, 0.8332, 0.0548], ["Si", 0.0003, 0.3324, 0.0558], ["C", 0.1667, 0.5, 0.0692], ["C", 0.3333, 0.8333, 0.0692], ["C", 0.1667, 1.0, 0.0692], ["C", 0.3333, 0.3333, 0.0692], ["C", 0.5, 0.6667, 0.0692], ["C", 0.5, 0.1667, 0.0692], ["C", 0.6667, 0.5, 0.0692], ["C", 0.8333, 0.8333, 0.0692], ["C", 0.6667, 1.0, 0.0692], ["C", 0.8333, 0.3333, 0.0692], ["C", 0.0, 0.6667, 0.0692], ["C", 0.0, 0.1667, 0.0692], ["Si", 0.1667, 0.5, 0.1109], ["Si", 0.3333, 0.8333, 0.1109], ["Si", 0.1667, 1.0, 0.1109], ["Si", 0.3333, 0.3333, 0.1109], ["Si", 0.5, 0.6667, 0.1109], ["Si", 0.5, 0.1667, 0.1109], ["Si", 0.6667, 0.5, 0.1109], ["Si", 0.8333, 0.8333, 0.1109], ["Si", 0.6667, 1.0, 0.1109], ["Si", 0.8333, 0.3333, 0.1109], ["Si", 0.0, 0.6667, 0.1109], ["Si", 0.0, 0.1667, 0.1109], ["C", 0.1667, 0.6667, 0.1248], ["C", 0.3333, 0.0, 0.1248], ["C", 0.1667, 0.1667, 0.1248], ["C", 0.3333, 0.5, 0.1248], ["C", 0.5, 0.8333, 0.1248], ["C", 0.5, 0.3333, 0.1248], ["C", 0.6667, 0.6667, 0.1248], ["C", 0.8333, 0.0, 0.1248], ["C", 0.6667, 0.1667, 0.1248], ["C", 0.8333, 0.5, 0.1248], ["C", 0.0, 0.8333, 0.1248], ["C", 0.0, 0.3333, 0.1248], ["Si", 0.1667, 0.6667, 0.1664], ["Si", 0.3333, 0.0, 0.1664], ["Si", 0.1667, 0.1667, 0.1664], ["Si", 0.3333, 0.5, 0.1664], ["Si", 0.5, 0.8333, 0.1664], ["Si", 0.5, 0.3333, 0.1664], ["Si", 0.6667, 0.6667, 0.1664], ["Si", 0.8333, 0.0, 0.1664], ["Si", 0.6667, 0.1667, 0.1664], ["Si", 0.8333, 0.5, 0.1664], ["Si", 0.0, 0.8333, 0.1664], ["Si", 0.0, 0.3333, 0.1664], ["C", 1.0, 0.5, 0.1802], ["C", 0.1667, 0.8333, 0.1802], ["C", 0.0, 0.0, 0.1802], ["C", 0.1667, 0.3333, 0.1802], ["C", 0.3333, 0.6667, 0.1802], ["C", 0.3333, 0.1667, 0.1802], ["C", 0.5, 0.5, 0.1802], ["C", 0.6667, 0.8333, 0.1802], ["C", 0.5, 1.0, 0.1802], ["C", 0.6667, 0.3333, 0.1802], ["C", 0.8333, 0.6667, 0.1802], ["C", 0.8333, 0.1667, 0.1802], ["Si", 1.0, 0.5, 0.2219], ["Si", 0.1667, 0.8333, 0.2219], ["Si", 0.0, 0.0, 0.2219], ["Si", 0.1667, 0.3333, 0.2219], ["Si", 0.3333, 0.6667, 0.2219], ["Si", 0.3333, 0.1667, 0.2219], ["Si", 0.5, 0.5, 0.2219], ["Si", 0.6667, 0.8333, 0.2219], ["Si", 0.5, 1.0, 0.2219], ["Si", 0.6667, 0.3333, 0.2219], ["Si", 0.8333, 0.6667, 0.2219], ["Si", 0.8333, 0.1667, 0.2219], ["C", 0.1667, 0.6667, 0.2358], ["C", 0.3333, 0.0, 0.2358], ["C", 0.1667, 0.1667, 0.2358], ["C", 0.3333, 0.5, 0.2358], ["C", 0.5, 0.8333, 0.2358], ["C", 0.5, 0.3333, 0.2358], ["C", 0.6667, 0.6667, 0.2358], ["C", 0.8333, 0.0, 0.2358], ["C", 0.6667, 0.1667, 0.2358], ["C", 0.8333, 0.5, 0.2358], ["C", 0.0, 0.8333, 0.2358], ["C", 0.0, 0.3333, 0.2358], ["H", 0.1667, 0.6667, 0.2593], ["H", 0.3333, 0.0, 0.2593], ["H", 0.1667, 0.1667, 0.2593], ["H", 0.3333, 0.5, 0.2593], ["H", 0.5, 0.8333, 0.2593], ["H", 0.5, 0.3333, 0.2593], ["H", 0.6667, 0.6667, 0.2593], ["H", 0.8333, 0.0, 0.2593], ["H", 0.6667, 0.1667, 0.2593], ["H", 0.8333, 0.5, 0.2593], ["H", 0.0, 0.8333, 0.2593], ["H", 0.0, 0.3333, 0.2593], ["O", 0.3759, 0.5546, 0.8569], ["Si", 0.228, 0.7398, 0.9432], ["O", 0.3253, 0.2772, 0.748], ["O", 0.3087, 0.7993, 0.6896], ["N", 0.3677, 0.2061, 0.6421], ["O", 0.9481, 0.1666, 0.811], ["O", 0.9013, 0.6605, 0.8698], ["O", 0.6708, 0.8448, 0.9641], ["O", 0.628, 0.2685, 0.8698], ["O", 0.2739, 0.6432, 0.8189], ["O", 0.8464, 0.419, 0.8343], ["N", 0.3846, 0.5115, 0.9153], ["Si", 0.7939, 0.3266, 0.8643], ["Si", 0.6548, 0.47, 0.9455], ["Si", 0.257, 0.9414, 0.8973], ["N", 0.1283, 0.5951, 0.8706], ["O", 0.195, 0.2121, 0.9213], ["O", 0.4527, 0.3656, 0.8722], ["Hf", 0.1825, 0.1451, 0.6645], ["Si", 0.658, 0.7607, 0.8384], ["O", 0.5421, 0.8126, 0.832], ["Si", 0.4019, 0.0058, 0.7697], ["N", 0.6595, 0.3305, 0.6399], ["Si", 0.6145, 0.0963, 0.7221], ["O", 0.5143, 0.0029, 0.9637], ["O", 0.0816, 0.6014, 0.9304], ["Si", 0.0606, 0.7017, 0.8564], ["Si", 0.0887, 0.4708, 0.7534], ["Hf", 0.9799, 0.8113, 0.6759], ["N", 0.0903, 0.3131, 0.7535], ["Si", 0.9485, 0.4903, 0.7015], ["O", 0.6352, 0.6517, 0.8689], ["Si", 0.8018, 0.586, 0.7551], ["O", 0.8225, 0.5068, 0.7831], ["O", 0.1747, 0.8653, 0.8668], ["O", 0.5648, 0.1065, 0.7555], ["O", 0.4867, 0.7085, 0.7788], ["O", 0.8045, 0.6237, 0.9642], ["O", 0.3182, 0.6771, 0.639], ["Si", 0.8102, 0.331, 0.6521], ["O", 0.7688, 0.8664, 0.758], ["N", 0.1942, 0.9804, 0.6877], ["N", 0.918, 0.9013, 0.7091], ["N", 0.6591, 0.6726, 0.6906], ["Hf", 0.6758, 0.0014, 0.9419], ["O", 0.1155, 0.3704, 0.8435], ["O", 0.0741, 0.4584, 0.6892], ["O", 0.5334, 0.3823, 0.6917], ["N", 0.8275, 0.6912, 0.6418], ["O", 0.005, 0.1152, 0.8704], ["Si", 0.5043, 0.2678, 0.8905], ["Si", 0.9754, 0.2087, 0.8459], ["O", 0.8293, 0.1579, 0.964], ["Si", 0.446, 0.5064, 0.883], ["O", 0.1723, 0.82, 0.9656], ["O", 0.3418, 0.0977, 0.7873], ["Si", 0.2244, 0.5431, 0.8484], ["Si", 0.1617, 0.2277, 0.7339], ["O", 0.2967, 0.9215, 0.7415], ["O", 0.646, 0.8019, 0.64], ["O", 0.0142, 0.9898, 0.6415], ["Si", 0.1835, 0.4053, 0.6783], ["Si", 0.3116, 0.9572, 0.7062], ["O", 0.2132, 0.2658, 0.8001], ["Si", 0.6626, 0.6653, 0.6536], ["O", 0.5275, 0.4866, 0.9639], ["Si", 0.6372, 0.709, 0.7738], ["N", 0.6338, 0.5805, 0.7511], ["Si", 0.6288, 0.5315, 0.712], ["Si", 0.948, 0.9035, 0.7454], ["O", 0.69, 0.3553, 0.9653], ["Si", 0.8551, 0.9755, 0.8818], ["Si", 0.7906, 0.6844, 0.8898], ["O", 0.7982, 0.9035, 0.8492], ["O", 0.4065, 0.8964, 0.7932], ["Si", 0.9409, 0.5126, 0.8066], ["O", 0.3066, 0.1387, 0.9645], ["O", 0.9569, 0.4711, 0.6382], ["O", 0.3357, 0.5533, 0.6898], ["O", 0.6878, 0.699, 0.8079], ["N", 0.5283, 0.5032, 0.6401], ["O", 0.1851, 0.3641, 0.9631], ["N", 0.1679, 0.2618, 0.6985], ["Si", 0.2297, 0.3774, 0.9275], ["O", 0.745, 0.0027, 0.9014], ["O", 0.3142, 0.8442, 0.9153], ["Si", 0.3427, 0.6749, 0.7116], ["O", 0.3869, 0.0974, 0.8897], ["O", 0.5009, 0.7895, 0.7221], ["O", 0.8171, 0.1888, 0.6403], ["O", 0.0938, 0.3784, 0.9102], ["O", 0.0015, 0.6547, 0.692], ["O", 0.8287, 0.1986, 0.858], ["Si", 0.0469, 0.4949, 0.9022], ["Si", 0.2486, 0.1708, 0.7765], ["N", 0.0916, 0.0626, 0.7556], ["O", 0.0375, 0.6766, 0.821], ["O", 0.8072, 0.3529, 0.6869], ["O", 0.1473, 0.9544, 0.9198], ["O", 0.0223, 0.0164, 0.9631], ["N", 0.0453, 0.4491, 0.7904], ["O", 0.8694, 0.8515, 0.8996], ["O", 0.2344, 0.612, 0.7396], ["O", 0.4594, 0.9609, 0.6404], ["O", 0.9371, 0.7535, 0.7576], ["Hf", 0.715, 0.8818, 0.7122], ["O", 0.3206, 0.6866, 0.9632], ["Si", 0.3163, 0.8163, 0.6523], ["Si", 0.0761, 0.2973, 0.7914], ["Si", 0.4251, 0.7653, 0.8053], ["O", 0.717, 0.5707, 0.9148], ["O", 0.9571, 0.4724, 0.7368], ["O", 0.1709, 0.8167, 0.6395], ["O", 0.8756, 0.4086, 0.8947], ["Si", 0.1676, 0.0803, 0.9423], ["N", 0.7494, 0.0811, 0.7119], ["Si", 0.523, 0.352, 0.6554], ["N", 0.1693, 0.3329, 0.6445], ["O", 0.4832, 0.0764, 0.7011], ["O", 0.5472, 0.3233, 0.9234], ["O", 0.7712, 0.5142, 0.7217]]}, "definitions": "The barrier for holes is the channel's valence edge less the insulator's, and that for electrons is the insulator's conduction edge less the channel's. By our own rule, the glass's valence edge passes over one filled level for every 20 anions, which in oxides usually puts it 0.2 to 0.7 eV under the highest, and with nitrogen can put it further. Its conduction edge passes over up to as many empty levels that are spread over fewer than ten atoms.", "run_times": ["r²SCAN and HSE06 on the channel's crystal (8 atoms): 8 s on 16 vCPUs (Intel Xeon).", "melt, quench and vibrations of the glass with PET-MAD, 6 runs (113 atoms): 2,670 to 3,103 s each on 4 vCPUs (AMD EPYC).", "r²SCAN relaxation of the glass in the DFT code, 6 runs (113 atoms): 217 to 506 s each on 16 vCPUs (Intel Xeon).", "levels of the glass in the DFT code, once with HSE06 and twice with dielectric-dependent PBE0, 6 runs (113 atoms): 261 to 676 s each on 16 vCPUs (Intel Xeon).", "melt and quench of the insulator on the channel with PET-MAD, 10 runs (289 atoms): 1,515 to 3,102 s each on 16 vCPUs (AMD EPYC).", "r²SCAN relaxation of the stack in the DFT code, 10 runs (385 atoms): 220 to 1,001 s each on 16 vCPUs (Intel Xeon)."]}